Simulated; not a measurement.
{"formula": "Sr2RhCu", "space_group": "R3m", "property": "optical response and colour of a metal", "method": {"name": "r²SCAN+rVV10", "program": "dft", "known_error": "In our tests on 21 metals, its reflectance near 633 nm missed the measured one by 4 percentage points in the median, but by 19 to 28 in copper, TiN and AuAl₂, and in an earlier test by 38 in VN."}, "notes": ["The spectrum is that of independent particles, without local fields or spin–orbit coupling. The free electrons' damping isn't calculated, but taken as 0.1 eV. The transitions between bands are smeared by 0.1 eV, and their lifetimes, which would smooth peaks and dips, are left out.", "A reflectance is a flat surface's at normal incidence, and the colour is that of its mirror reflection in daylight. They and ε are means over polarisations. The film is free-standing and has that mean ε, and the sunlight is AM1.5G. The sphere is far smaller than the wavelength, and a value for a range is a mean over photon energy. The dip is the lowest clear local minimum from 390 to 750 nm, and its place is only rough.", "r²SCAN+rVV10 puts the filled d bands of Cu too high, so any transitions from them begin too low, in a true metal by some tenths of an eV. Local fields would change ε most for light polarised perpendicular to its layers.", "The lowest plasmon is taken as the first energy at which ε₁ rises through zero with an ε₂ under 2, or under 5 if that zero is sharp. The strongest peak of energy loss can lie far higher. Over 8 eV ε₁ often grazes zero, so the plasmon can be many eV wide, and another zero could have counted. Its energy hasn't been tested against measurement."], "structure": {"cell": {"a": 4.242, "c": 23.532}, "sites": [["Sr", "3a", 0, 0, 0], ["Sr", "3a", 0, 0, 0.1675], ["Rh", "3a", 0, 0, 0.4169], ["Cu", "3a", 0, 0, 0.7506]], "relaxed_in": "r²SCAN+rVV10", "starting_structure": "a calculated one from the Open Quantum Materials Database"}, "values": {"unscreened_plasma_energy_of_free_electrons_eV": 2.45, "least_unscreened_plasma_energy_over_polarisations_eV": 2.25, "polarisation_of_plasmon_and_onset": "along c", "lowest_plasmon_eV": 8.69, "interband_onset_eV": null, "reflectance_percent": {"450 nm": 47, "550 nm": 45, "633 nm": 45, "650 nm": 45}, "permittivity_at_633_nm": {"ε1": -0.19, "ε2": 13}, "dip_in_reflectance": {"wavelength_nm": 700, "reflectance_percent": 44}, "interband_ε2": {"0.5 eV": 61, "0.75 eV": 38, "1 eV": 19, "1.25 eV": 13, "1.5 eV": 13, "2 eV": 13, "3 eV": 6.6, "5 eV": 2.6}, "plasmonic_quality_−ε1/ε2_at_633_nm": 0.01, "colour_CIELAB": {"L*": 73, "a*": 1, "b*": -1, "C*": 2}, "sunlight_absorbed_by_an_opaque_piece_percent": 48, "daylight_through_a_10_nm_film_percent": 37, "width_of_hyperbolic_range_eV": 0.0, "absorption_of_a_small_sphere_in_water_um2_per_um3": {"400 to 700 nm": 26, "700 to 1350 nm": 11}, "mean_interband_ε2_from_800_to_2500_nm": 27}, "ground_state": {"method": "r²SCAN+rVV10", "program": "dft", "energy_above_hull_meV_per_atom": 0, "magnetic_order": "none"}, "notes_on_the_results": {"notes": ["The free electrons' plasma energy is 2.45 eV (2.2 across c and 2.8 along c). The plasmon is given for light polarised along c, where the crystal conducts best. That polarisation's ε₁ first rises through zero at 1.89 eV, but with an ε₂ of 6.7 that is too damped to count as a plasmon. The lowest zero that is sharp, or has little loss, is the plasmon at 8.69 eV. By axis, the lowest plasmons are: 7.04 eV (a zero at 0.30 eV is too damped) across c and none under 8 eV (a zero at 1.89 eV is too damped) along c.", "Up to 8 eV, the mean ε₂ of the transitions between bands has a local peak of 2.8 at 6.1 eV. For light polarised along c, the ε₂ of the transitions between bands is already over 1 at 0.3 eV, the lowest energy that is looked at, so no onset is given. A clear window, in which it stays under 1 just above the plasmon, is looked for only where the plasmon lies under 5 eV.", "At 633 nm, by axis, ε is −0.43 + 16i across c and 0.29 + 6.9i along c. Depending on the polarisation, it reflects 50% across c and 35% along c, a contrast of 15 points.", "Between 0.5 and 5 eV, a small sphere of it in water absorbs with its most prominent peak at 4.76 eV, where its cross-section for each volume is 137 μm² per μm³ and ε is −2.4 + 2.3i for the polarisation that absorbs most. The sphere's plasmon needs ε₁ near −3.5 and a small ε₂.", "From 2.18 eV to 3.12 eV, ε₁ is negative for one polarisation and positive for another, and that is the widest of several such stretches. But to count as hyperbolic it has to be larger in size than ε₂ in both, and no such range is 0.05 eV wide. Within that stretch it comes nearest at 2.40 eV, where ε is −3.6 + 13i across c and 1.1 + 6.4i along c."]}, "run_times": {"this_property": ["r²SCAN+rVV10 single point with independent-particle optics (4 atoms, 500 k-points, 78 bands, k·p interpolation between the k-points): 55 s on 4 vCPUs (AMD EPYC)."]}}